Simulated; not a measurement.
{"molecule": "Cu(NEt2)", "what": "How (diethylamido)copper ionises, takes up an electron and breaks into ions, in the gas", "formula": "C4H10CuN", "ligands": {"NEt2": "diethylamido"}, "about": "Each species is calculated as one molecule in vacuum, in its lowest form found. Molecules are chosen to fill series, and some have never been made.", "series": ["The ions of M(NEt2), in the gas", "The ions of CuX, in the gas", "Ions by the loss of NEt2 from M(NEt2), in the gas", "Ions by the loss of X from CuX, in the gas"], "method": {"program": "PySCF 2.15.1, with density fitting. Our own code converges most of its orbitals, by direct minimisation, moves the atoms, and does some of its sums in a faster order.", "structures": "Relaxed in ωB97X-D3(BJ) and def2-TZVP (def2-SVP on C and H past 12 atoms), with core potentials beyond Kr, and with diffuse s and p functions for an anion. Differences of its forces gave the harmonic vibrations. Hirshfeld's charges and spins rest on spherical, spin-restricted Hartree–Fock atoms in their ground configurations, with fractional fillings.", "search": "A neutral's shapes, conformers and spins were searched with the learned potential OrbMol-v2, and then with DFT. Each ion was relaxed in its likely spins, first in def2-SVP, from the neutral's structure, from forms that the potential proposed and, with up to 8 atoms, from stretched and bent ones. It's the lowest form that any start reached, even if its bonds changed. Other isomers weren't searched for, and may lie lower.", "energies": "Differences of single points on those structures, with all electrons and scalar relativity (X2C), in x2c-TZVPPall with diffuse s, p and d functions (on H, x2c-TZVPall with a diffuse s). Each electronic state is the lowest found in ωB97X-D3(BJ), and the other methods start from it. Open shells are unrestricted, and so is a singlet where that was found to lower it. The main method is ωB97M-V, whose VV10 term is added after convergence, and B2GP-PLYP is a double hybrid. Each species has the spin that is lowest in ωB97M-V, unless all three other functionals put another lower. PBE0, and r²SCAN more so, tend to spread a hole or an extra electron too widely, which makes such ions too stable. An anion counts only if it holds its electron, in ωB97M-V and at its own structure, since the energy of one that doesn't depends on the basis.", "CCSD(T)": "On BHandHLYP's determinant of the same state, in x2c-QZVPPall with diffuse s to f functions (on H, x2c-TZVPPall with diffuse s and p). The empty orbitals are cut to the natural ones with fillings over about 10⁻⁴, and MP2 adds the rest. The valence is correlated, with the outer core of groups 1 to 12 and the filled d shell of groups 13 and 14. It isn't extrapolated to a complete basis.", "shared_terms": "Every method's value includes the same spin–orbit shift, from two-component X2C with Boettger's screening, in a split-valence basis, with 30% exact and 70% non-collinear Slater exchange, whose spin part is scaled where a transition metal's spin would otherwise change. In tests that scaling itself lowered a state by up to 0.14 eV (2% of an ionisation energy), and which states had it isn't recorded. The shift can also miss much of a degenerate level's lowering, which matters most in small radicals of heavy metals. Adiabatic values and thresholds are for 0 K, with the same unscaled zero-point energies. Vertical ones have none. An affinity is positive where the anion lies below the neutral.", "neutrals_whose_search_was_refined_in_PBE0-D3(BJ)_in_dft": ["Cu(NEt2)", "NEt2"]}, "checks_against_measurements": ["On 24 measured vertical ionisation energies of transition metals' compounds (d⁰ and d¹⁰ halides and oxides, metallocenes and two carbonyls), ωB97M-V is off by a mean of 0.22 eV (2.3%), which passes the limit of 5% that was set beforehand, as do its trends. It had no case like this one, so this counts as unchecked.", "On 23 measured adiabatic ionisation energies of transition metals' compounds (small oxides, carbonyls, Cp compounds and three monofluorides), ωB97M-V is off by a mean of 0.22 eV (2.9%), which passes the limit of 5% that was set beforehand, as do its trends. It had no case like this one, so this counts as unchecked.", "On 36 measured adiabatic electron affinities of transition metals' compounds (mostly oxides and carbonyls, with only two halides), ωB97M-V is off by a mean of 0.20 eV (9.8%), which passes the limit of 12% that was set beforehand, as do its trends. It had no case like this one, so this counts as unchecked.", "On 14 measured vertical detachment energies (two thirds of them of metal halides' closed-shell anions), ωB97M-V is off by a mean of 0.13 eV (2.7%), but that is too few to judge. It gave no value for 1 more. Its mean signed error is -2.0%, and its largest is 0.22 eV. Its differences between related molecules are 17% off, and 5 of the 5 that are clearly not zero have the right sign. The other methods' mean errors are PBE0-D3(BJ) 11.1% on 14, r²SCAN-D4 15.0% on 14, B2GP-PLYP-D3(BJ) 5.4% on 14, CCSD(T) 1.2% on 14.", "On 16 measured thresholds of dissociative ionisation (of halomethanes, three hydrides and three carbonyls), ωB97M-V is off by a mean of 0.25 eV (2.1%), which passes the limit of 3% that was set beforehand, as do its trends. It had no case like this one, so this counts as unchecked.", "Vertical affinities and the other thresholds have no check of their own."], "check_of_the_search": "120 of these molecules, of up to 25 atoms, were drawn at random and calculated again from other starts, with twice the search. Of 63 main-group ones, 59 kept their ionisation energies and adiabatic affinity within 0.05 eV (about 0.5% of an ionisation energy), and in 1 a value changed by over 0.2 eV or only one search found the ion. Of 57 with a transition metal, 54 kept their ionisation energies and adiabatic affinity within 0.05 eV (about 0.5% of an ionisation energy), and in none a value changed by over 0.2 eV or only one search found the ion.", "check_in_a_second_code": "Psi4 1.11 repeated ωB97M-V's single points for 56 small molecules drawn at random, from its own first guess and with no search for the electronic state. Of 99 adiabatic ionisation energies and affinities, 88 agree within 0.02 eV (about 0.2% of an ionisation energy, or 1% of an affinity), and 9 differ by over 0.1 eV. In 8 of those Psi4's total energies are the higher, as they would be if it stopped in a higher state. The median difference is 0.3 meV. ", "ionisation": {"vertical_ionisation_energy": {"eV": {"ωB97M-V": 6.78, "PBE0-D3(BJ)": 6.7, "r²SCAN-D4": 6.73, "B2GP-PLYP-D3(BJ)": 6.88, "CCSD(T)": 6.89}, "agreement": "They agree on its sign, and span 0.19 eV (3% of ωB97M-V's).", "of_which_eV": {"spin–orbit": 0.0}}, "adiabatic_ionisation_energy": {"eV": {"ωB97M-V": 6.53, "PBE0-D3(BJ)": 6.47, "r²SCAN-D4": 6.52, "B2GP-PLYP-D3(BJ)": 6.63, "CCSD(T)": 6.66}, "agreement": "They agree on its sign, and span 0.19 eV (3% of ωB97M-V's).", "of_which_eV": {"zero-point": -0.02, "spin–orbit": 0.0}}, "the_ion's_relaxation_from_the_neutral's_structure_in_ωB97M-V_eV": -0.24, "the_orbital_that_is_emptied_in_ωB97M-V": {"percent_on": {"N 2p": 70, "H 1s": 16, "Cu 3d": 6}, "rms_radius_Å": 1.6, "without_that_electron_it_is_a": "doublet"}}, "attachment": {"vertical_electron_affinity": {"eV": {"ωB97M-V": 0.64, "PBE0-D3(BJ)": 0.74, "r²SCAN-D4": 0.88, "B2GP-PLYP-D3(BJ)": 0.68, "CCSD(T)": 0.73}, "agreement": "They agree on its sign, and span 0.24 eV (38% of ωB97M-V's).", "of_which_eV": {"spin–orbit": 0.0}}, "adiabatic_electron_affinity": {"eV": {"ωB97M-V": 0.75, "PBE0-D3(BJ)": 0.84, "r²SCAN-D4": 0.95, "B2GP-PLYP-D3(BJ)": 0.76, "CCSD(T)": 0.8}, "agreement": "They agree on its sign, and span 0.20 eV (27% of ωB97M-V's).", "of_which_eV": {"zero-point": 0.05, "spin–orbit": 0.0}}, "anion's_vertical_detachment_energy": {"eV": {"ωB97M-V": 0.84, "PBE0-D3(BJ)": 0.92, "r²SCAN-D4": 1.07, "B2GP-PLYP-D3(BJ)": 0.87, "CCSD(T)": 0.92}, "agreement": "They agree on its sign, and span 0.23 eV (27% of ωB97M-V's).", "of_which_eV": {"spin–orbit": 0.0}}, "the_ion's_relaxation_from_the_neutral's_structure_in_ωB97M-V_eV": -0.06, "the_extra_electron's_orbital_in_the_relaxed_anion_in_ωB97M-V": {"percent_on": {"Cu 4s": 66, "N 2p": 8, "Cu 3d": 4, "beyond the free atoms' filled and partly filled shells": 16}, "rms_radius_Å": 2.4, "without_that_electron_it_is_a": "singlet"}}, "breaking": {"a_threshold_is": "The least energy that an electron has to bring, for two parts at rest in their lowest forms. An ion can appear later than that, since no barrier or rate of breaking is calculated, and attachment happens only at the molecule's resonances, which aren't calculated either. A negative threshold means that the step gives out energy. To break a bond into neutrals or an ion pair, an electron usually has to excite the molecule first, which can take several eV more than the energy given. Only the breaks that are listed were calculated, and another, such as one within a ligand or the loss of H2 or HX, may need less.", "breaks": [{"parts": [{"species": "Cu", "name": "copper atom", "spins": {"Cu": "doublet", "Cu⁺": "singlet", "Cu⁻": "singlet"}, "in_ωB97M-V_eV": {"adiabatic ionisation energy": 7.7, "adiabatic electron affinity": 1.09}}, {"species": "NEt2", "name": "diethylaminyl radical", "spins": {"NEt2": "doublet", "NEt2⁺": "singlet", "NEt2⁻": "singlet"}, "in_ωB97M-V_eV": {"adiabatic ionisation energy, to NEt2⁺ (rearranged)": 5.09, "adiabatic electron affinity": 0.66}, "notes": ["NEt2⁺ has 1 stretched or broken C–H bond (1.97 Å) and 1 new N–H contact at a bonding distance (1.02 Å).", "In the search's def2-SVP, the lowest form with the neutral's bonds is a triplet 3.6 eV higher, which may not be a minimum."]}], "thresholds": [{"bond dissociation energy at 0 K": "Cu(NEt2) → Cu + NEt2", "eV": {"ωB97M-V": 1.97, "PBE0-D3(BJ)": 1.8, "r²SCAN-D4": 2.0, "B2GP-PLYP-D3(BJ)": 2.03, "CCSD(T)": 2.25}, "agreement": "They agree on its sign, and span 0.45 eV (23% of ωB97M-V's).", "of_which_eV": {"zero-point": -0.07, "spin–orbit": 0.0}}, {"dissociative ionisation": "e⁻ + Cu(NEt2) → Cu⁺ + NEt2 + 2 e⁻", "eV": {"ωB97M-V": 9.67, "PBE0-D3(BJ)": 9.79, "r²SCAN-D4": 10.28, "B2GP-PLYP-D3(BJ)": 9.86, "CCSD(T)": 9.99}, "agreement": "They agree on its sign, and span 0.61 eV (6% of ωB97M-V's).", "of_which_eV": {"zero-point": -0.07, "spin–orbit": 0.0}, "dissociation_energy_of_Cu(NEt2)⁺_into_these_in_ωB97M-V_eV": 3.14}, {"dissociative ionisation": "e⁻ + Cu(NEt2) → Cu + NEt2⁺ (rearranged) + 2 e⁻", "eV": {"ωB97M-V": 7.06, "PBE0-D3(BJ)": 6.97, "r²SCAN-D4": 7.26, "B2GP-PLYP-D3(BJ)": 7.09, "CCSD(T)": 7.36}, "agreement": "They agree on its sign, and span 0.39 eV (6% of ωB97M-V's).", "of_which_eV": {"zero-point": 0.05, "spin–orbit": 0.0}, "dissociation_energy_of_Cu(NEt2)⁺_into_these_in_ωB97M-V_eV": 0.54}, {"dissociative attachment": "e⁻ + Cu(NEt2) → Cu⁻ + NEt2", "eV": {"ωB97M-V": 0.88, "PBE0-D3(BJ)": 0.71, "r²SCAN-D4": 0.76, "B2GP-PLYP-D3(BJ)": 0.97, "CCSD(T)": 1.01}, "agreement": "They agree on its sign, and span 0.30 eV (34% of ωB97M-V's).", "of_which_eV": {"zero-point": -0.07, "spin–orbit": 0.0}, "dissociation_energy_of_Cu(NEt2)⁻_into_these_in_ωB97M-V_eV": 1.63}, {"dissociative attachment": "e⁻ + Cu(NEt2) → Cu + NEt2⁻", "eV": {"ωB97M-V": 1.31, "PBE0-D3(BJ)": 1.22, "r²SCAN-D4": 1.4, "B2GP-PLYP-D3(BJ)": 1.36, "CCSD(T)": 1.51}, "agreement": "They agree on its sign, and span 0.29 eV (22% of ωB97M-V's).", "of_which_eV": {"zero-point": -0.15, "spin–orbit": 0.0}, "dissociation_energy_of_Cu(NEt2)⁻_into_these_in_ωB97M-V_eV": 2.06}, {"ion pair": "e⁻ + Cu(NEt2) → Cu⁻ + NEt2⁺ (rearranged) + e⁻", "eV": {"ωB97M-V": 5.97, "PBE0-D3(BJ)": 5.88, "r²SCAN-D4": 6.02, "B2GP-PLYP-D3(BJ)": 6.03, "CCSD(T)": 6.13}, "agreement": "They agree on its sign, and span 0.25 eV (4% of ωB97M-V's).", "of_which_eV": {"zero-point": 0.05, "spin–orbit": 0.0}}]}], "notes": ["In ωB97M-V the lowest dissociative ionisation here is e⁻ + Cu(NEt2) → Cu + NEt2⁺ (rearranged) + 2 e⁻, at 7.06 eV. It's the lowest in the other methods too.", "Of the thresholds given, the lowest whose ion keeps its own bonds is e⁻ + Cu(NEt2) → Cu⁺ + NEt2 + 2 e⁻, at 9.67 eV.", "In ωB97M-V the lowest dissociative attachment here is e⁻ + Cu(NEt2) → Cu⁻ + NEt2, at 0.88 eV. It's the lowest in the other methods too."]}, "structures": [{"species": "Cu(NEt2)", "spin": "singlet", "in_ωB97X-D3(BJ)": {"parts": [{"part": "Cu", "count": 1, "Hirshfeld_charge_e": 0.36}, {"part": "NEt2", "count": 1, "distances_Å": {"Cu–N": 1.835}, "Hirshfeld_charge_e": -0.36}], "zero_point_energy_eV": 3.754, "atoms_Å": "Cu 0.000 0.000 0.000; C -1.091 -2.807 -0.316; C -0.309 -2.352 -1.541; N 0.551 -1.228 -1.248; C 1.276 -0.760 -2.407; C 2.149 0.446 -2.085; H -0.403 -3.043 0.512; H -1.700 -3.700 -0.529; H -1.777 -2.010 0.026; H -1.024 -2.133 -2.368; H 0.307 -3.203 -1.902; H 1.928 -1.575 -2.788; H 0.599 -0.503 -3.254; H 2.745 0.763 -2.956; H 1.526 1.307 -1.777; H 2.838 0.211 -1.258"}}, {"species": "Cu(NEt2)⁺", "spin": "doublet", "⟨S²⟩_in_ωB97M-V": 0.76, "spins_relaxed": ["doublet", "quartet"], "starts_relaxed": {"by the learned potential": 22, "by DFT": 3}, "in_ωB97X-D3(BJ)": {"parts": [{"part": "Cu", "count": 1, "Hirshfeld_charge_e": 0.61, "Hirshfeld_spin": 0.07}, {"part": "NEt2", "count": 1, "distances_Å": {"Cu–N": 1.894}, "Hirshfeld_charge_e": 0.39, "Hirshfeld_spin": 0.93}], "zero_point_energy_eV": 3.739, "atoms_Å": "Cu 0.000 0.000 0.000; C -1.585 -2.470 -0.634; C -0.755 -2.123 -1.857; N 0.033 -0.928 -1.650; C 0.845 -0.468 -2.754; C 1.656 0.762 -2.383; H -0.939 -2.659 0.241; H -2.174 -3.383 -0.806; H -2.297 -1.662 -0.397; H -1.388 -1.965 -2.751; H -0.060 -2.942 -2.124; H 1.493 -1.305 -3.076; H 0.170 -0.267 -3.608; H 2.263 1.103 -3.234; H 0.996 1.599 -2.098; H 2.349 0.542 -1.554"}}, {"species": "Cu(NEt2)⁻", "spin": "doublet", "⟨S²⟩_in_ωB97M-V": 0.76, "starts_relaxed": {"by the learned potential": 18, "by DFT": 3}, "in_ωB97X-D3(BJ)": {"parts": [{"part": "Cu", "count": 1, "Hirshfeld_charge_e": -0.32, "Hirshfeld_spin": 0.88}, {"part": "NEt2", "count": 1, "distances_Å": {"Cu–N": 1.925}, "Hirshfeld_charge_e": -0.68, "Hirshfeld_spin": 0.12}], "zero_point_energy_eV": 3.706, "atoms_Å": "Cu 0.000 0.000 0.000; C -0.909 -2.998 -0.311; C -0.148 -2.488 -1.531; N 0.644 -1.328 -1.236; C 1.411 -0.938 -2.384; C 2.341 0.236 -2.091; H -0.206 -3.235 0.505; H -1.496 -3.904 -0.549; H -1.598 -2.224 0.064; H -0.888 -2.309 -2.357; H 0.497 -3.320 -1.916; H 2.032 -1.793 -2.756; H 0.767 -0.663 -3.263; H 2.941 0.511 -2.978; H 1.760 1.119 -1.776; H 3.026 -0.018 -1.265"}}], "run_times": ["ωB97X-D3(BJ) relaxations of a neutral species, with its vibrations, and its single points in four functionals and with spin–orbit coupling, and its ions at that structure, its Hartree–Fock orbitals and its dipole in small fields, in PySCF (16 atoms): 519 s on 8 vCPUs (AMD EPYC).", "CCSD(T) in a quadruple-zeta basis, in PySCF, 6 runs (16 atoms): 663 to 3,810 s each on 32 vCPUs (AMD EPYC, Intel Xeon).", "search over the ions' shapes, conformers and spins, with the learned potential OrbMol-v2, 2 runs (15 to 16 atoms): 54 to 168 s each on 4 vCPUs (AMD EPYC).", "ωB97X-D3(BJ) relaxations of a cation, with its vibrations, and its single points in four functionals and with spin–orbit coupling, in PySCF (16 atoms): 607 s on 8 vCPUs (AMD EPYC).", "ωB97X-D3(BJ) relaxations of an anion, with its vibrations, and its single points in four functionals and with spin–orbit coupling, in PySCF (16 atoms): 610 s on 8 vCPUs (AMD EPYC).", "ωB97X-D3(BJ) relaxations of a neutral species, with its vibrations, and its single points in four functionals and with spin–orbit coupling, and its ions at that structure, its Hartree–Fock orbitals and its dipole in small fields, in PySCF, 2 runs (1 to 15 atoms): 34 to 705 s each on 4 vCPUs (AMD EPYC).", "CCSD(T) in a quadruple-zeta basis, in PySCF, 3 runs (1 atoms): 12 to 32 s each on 4 vCPUs (AMD EPYC).", "ωB97X-D3(BJ) relaxations of a cation, with its vibrations, and its single points in four functionals and with spin–orbit coupling, in PySCF, 2 runs (1 to 15 atoms): 14 to 371 s each on 4 vCPUs (AMD EPYC).", "ωB97X-D3(BJ) relaxations of an anion, with its vibrations, and its single points in four functionals and with spin–orbit coupling, in PySCF, 2 runs (1 to 15 atoms): 33 to 432 s each on 4 vCPUs (AMD EPYC).", "CCSD(T) in a quadruple-zeta basis, in PySCF, 6 runs (15 atoms): 184 to 854 s each on 8 vCPUs (AMD EPYC, Intel Xeon)."]}